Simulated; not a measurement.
{"film": "Rh", "face": "Rh(111)", "precursor": "Rh(C2H4)2Cp", "co_reactants": ["CH3CH2I", "H2"], "abbreviations": {"CpH": "cyclopentadiene, C5H6", "Cp": "cyclopentadienyl, C5H5"}, "about": "A calculated cycle of thermal atomic layer deposition (ALD), in growth on one face of the film itself, so it says nothing of nucleation on another material. Its values are calculated, and use a measurement only where they say so. The precursor and the process may never have been tried, and volatility wasn't calculated. * marks an adsorbed species, (g) a gas and (s) a solid. Formulas show which atoms are joined, and no multiple bonds.", "caveat": "In rev-vdW-DF2's tests of this slab with Cl, CO and an adatom, a finer k-mesh than the energies' moved an energy of adsorption by up to 0.01 eV (0.6%), a wider cell (where the site was the same) by 0.04 eV (2.1%), and more held layers by 0.06 eV (3.0%), where the percentages are of those energies' mean size. The clean slab has no moment in rev-vdW-DF2, but r²SCAN+rVV10 has a magnetic state that is 3 meV an atom lower, which isn't used.", "series": ["Thermal ALD on Rh(111) with CH3CH2I and then H2, in which the metal's precursor changes", "Thermal ALD on Rh(111) from Rh(C2H4)2Cp, in which the co-reactant changes", "Thermal ALD from Rh(C2H4)2Cp and CH3CH2I and then H2, in which the film or its face changes"], "conditions": "Rh(C2H4)2Cp at 10 Pa for 2 s, then CH3CH2I at 100 Pa for 10 s, then H2 at 100 Pa for 10 s, each followed by 5 s in vacuum.", "method": {"slab": "The slab was cut from the crystal at rev-vdW-DF2's lattice (a = 3.811 Å), and is 6.6 Å thick, with its lowest 50% of atoms held.", "dft": "Plane-wave PAW DFT in our DFT code. Each adsorbed fragment and each step was calculated alone on a slab about 11 to 14 Å wide. Learned potentials proposed poses and paths, and rev-vdW-DF2 gave the structures and the adsorbates' harmonic vibrations. r²SCAN+rVV10, optB88-vdW and RPBE are single points on those. optB88-vdW is close kin to rev-vdW-DF2, so their agreement shows little. RPBE has no dispersion, and can leave a molecule unbound on those structures, which acts as a false barrier to its landing, so its kinetics means little for bulky precursors.", "network": "The steps were listed by rule: the loss of each ligand, the scissions of small fragments, chosen transfers of H and of ligands, and the ways to volatile products. A step outside that list may be faster. A metal complex or silane that any of our cycles doses is taken only in the pose in which it lands, even where a step makes it on the face. Some have a form that is lower by 0.2 to about 2 eV, so such a step can be far too slow. A larger ligand breaks down only by the one or two routes that a rough search with the learned potential PET-MAD found easiest, and takes H in one order. That choice matters: for one Ru precursor, adding other cycles' carbon fragments cut the growth 7 to 600 times, and the precursor's own deposition thousands of times.", "rates": "Harmonic transition-state theory, on the adsorbates' own modes less a saddle's lowest, with those under 50 cm⁻¹ raised to that, and ideal gases with their full entropy. There's no tunnelling, and equivalent paths count once. Diffusion and a molecule's landing in its adsorbed state are assumed to have no barrier. An atom joins or leaves a solid, with no barrier, as a bare adatom. On a flat face a lone one usually lies well above the solid, so the last ligand may leave more easily at a real step or island. A metal atom can also do so with one of the face's O, as at a kink, and in a further run with one halogen. Either can give etching, which may or may not be real. Where DFT's layers of a compound film's own elements, or of Al or Zn, gather into islands, atoms also pass straight between those and the solids, which can speed etching as well as growth, though a step's values are a lone adatom's. Other atoms first have to leave theirs.", "simulation": "Our own mean-field rate equations, with 15 sites a nm² and nothing fitted to measurements, ran from the clean face for up to 100 cycles. Residues can go on building up for thousands, so even a growth that isn't marked as still changing may later fall, or stop. By-products never return, one with a metal, Si or B but no C or H leaves no faster than its vapour pressure in that functional allows (where it isn't also a reactant, and the calculated solids and 100 Pa of O2 can make it up; RPBE's is often many powers of ten above the others', and can give false etching), and the face keeps its structure. In a cycle, residues stay on top and block the face, and a solid that their chemical potentials favour is only noted. The precursor was also run by itself, on the steps that all its cycles on this face share, and once more with its metal's carbides, nitrides, oxides and phosphides free to grow and one atomic layer of the film within reach. Any carbon of its own can also become graphite, with no barrier, in a third such run, and in no other. In those three its own O, and its N except on a nitride, are crowded as its other fragments are. No other solid has a surface of its own, so the model can miss the growth of an oxide that ends a real window. The cycles ended sooner only where they repeated exactly, or were very slow to integrate. Any others are marked as still changing if their deposit varied by over 5% plus 0.005 atoms a nm² in the last 30, unless they swing. A swing's mean can depend on the time steps. Bare foreign adatoms that are under 1e-20 a site name no solid, unless the face also holds islands of them, or bare carbon chains.", "crowding": "A fragment's binding weakens as in DFT's layers of it, or of one with the same two or more atoms other than H, and steeply beyond the densest, which a small cell can make too sharp for a large ligand. Any other, and NH3, is raised by the layer's spreading pressure times its van der Waals footprint, and if it's volatile by at most its binding. Any attraction in DFT's layers is left out, unless single atoms gather into islands. A gas with a calculated vapour pressure counts as volatile above 1e-4 Pa, a sharp switch that can itself start or stop the growth. Only this cycle's own layers lend their curves, so another cycle on this face may crowd the same fragment differently. A molecule that may lie on top of the layer takes almost no room, so one that evaporates slowly can pile up past a layer. A metal complex's saddle is raised as its reactants are, and any other by the mean of its two sides. There are no hydrogen bonds between unlike species, so NH3 and H2O are hindered too much. In 5678 of our rev-vdW-DF2 calculations of a fragment or a saddle in a layer of another, made after this rule was chosen, the mean rise was 0.52 eV, and 0.80 eV by this rule, whose mean error was 0.50 eV (77% of the rises' mean size). 40% of those layers were of O, CO, Cl or F, and 75% on pure metals. A full layer can jam, since a step's products need their whole size in it, which can give a false lack of growth. Growth can be very sensitive to those sizes: making one residue 7% smaller cut one cycle's a hundredfold, and giving fragments that differ only in H their own sizes, in place of one, moved some onsets by over 200 K, in several functionals alike. The model also assumes that H crowds only H, that bare metal atoms crowd only each other, that a co-reactant's own O, N, halogen, Si, B, Al or Zn species crowd only each other (but for O beside a halide or oxide precursor), and that all the rest crowd each other. In DFT's layers those groups do crowd each other. The assumption stands in for a real layer's defects and for reactions on top of it, so the groups' amounts can add up to more than a real face holds. One further run has a single group. Where a layer was calculated in two cells, and its lone fragment binds more strongly in the wider one than in the narrower, that gain is left out, as is any smaller repulsion."}, "checks_against_measurements": ["This model missed our pass mark against published processes (70% of each outcome right, and temperatures within 50 K, better than guessing their median and 75% in order). So did an earlier version, whose cases guided its changes. It ran at its own doses, on flat faces, and is fitted to no case, but wasn't built blind to any. Growth counted, self-limited or not, at any temperature that the paper tried, unless one foreign solid stayed favoured. The figures are rev-vdW-DF2's. Its new cases are too few for a pass. Of 6 processes that grew the metal, it grew it in 3, but all of those are just old cases with one more dose. In 6 that grew an oxide or a nitride, it grew no metal, but nothing else either. For 7 precursors, its temperatures of decomposition were a mean 219 K from the published ones (42% of the absolute temperature; +162 K with its sign), or 120 K (23%; +40 K) if their carbon can become graphite, against 85 K for guessing their median. Many of the published ones are only upper bounds, and one is disputed. On the old cases, which are no test of the changes, it grew the metal in 19 of the 24 that did (RPBE in 4, and rev-vdW-DF2 in 2 if every adsorbate crowds every other), and wrongly in 3 of the 11 that didn't. It was off by 78 K (16%; +58 K) in 18 lowest reported temperatures of growth, against 47 K for guessing, and by 267 K (50%; +255 K) in 8 of decomposition, or 126 K (24%; +37 K) with graphite, against 86 K. Temperatures outside 50 to 650 °C count as those ends, and without graphite 9 of the 15 precursors didn't decompose below 650 °C. Most of the processes that grew the metal burn the ligands of Ru, Rh or Ir, and none confirms the model's growth from a chloride, or of a silicide or an aluminide.", "Against the tabulated enthalpies of 26 whole reactions of 12 precursors (halides, carbonyls and RuO₄), for each molecule of precursor, the mean absolute error was 1.57 eV (47% of the mean size) in rev-vdW-DF2, 1.59 (47%) in r²SCAN+rVV10, 1.94 (57%) in optB88-vdW and 1.76 (52%) in RPBE. Every one was too far uphill in every method, so the methods' spread doesn't show this error. VASP repeated three of them in all but RPBE, and was a further 0.05 to 0.36 eV uphill (2% to 13% of the error). In rev-vdW-DF2, 93 differences between them of over 0.3 eV (5.1 on average) were 15% off, and 95% had the right sign. So rev-vdW-DF2 missed our pass mark (0.5 eV and 15%). For 3 that burn two precursors' ligands, the mean absolute error was 5.53 eV (8.9% of the mean size) in rev-vdW-DF2, 4.46 (7.1%) in r²SCAN+rVV10, 5.67 (9.1%) in optB88-vdW and 4.88 (7.8%) in RPBE. So rev-vdW-DF2 missed our pass mark (the same).", "Against 15 barriers of small molecules on Ru, Rh, Ir and NiAl, derived from measurements (three are those of functionals that match molecular beams, one of them RPBE), the mean absolute error was 0.41 eV (46% of the mean size) in rev-vdW-DF2, 0.50 (55%) in r²SCAN+rVV10, 0.35 (39%) in optB88-vdW and 0.16 (18%) in RPBE. On average rev-vdW-DF2 put the 7 from the gas 0.56 eV (77%) too low, the 5 splittings on the surface 0.29 eV (31%) too low and the 3 recombinations 0.28 eV (22%) too high. In rev-vdW-DF2, 29 differences between them of over 0.2 eV (0.87 on average) were 58% off, and 86% had the right sign. So rev-vdW-DF2 missed our pass mark (0.2 eV and 25%, with differences under 50% off and 85% right in sign). RPBE met it. Trends between faces are barely tested. No measured case had a halogen, a precursor or a large ligand, or was on Mo or a silicide.", "Against 9 binding energies of H, O and small molecules on Ru, Rh and Ir, derived from measurements, the mean absolute error was 0.33 eV (29% of the mean size) in rev-vdW-DF2, 0.49 (43%) in r²SCAN+rVV10, 0.33 (29%) in optB88-vdW and 0.29 (25%) in RPBE. In rev-vdW-DF2, all of them were too strong. RPBE's error is mostly that of NH₃ and two alkanes, which it binds too weakly or not at all. In rev-vdW-DF2, 7 differences between them of over 0.2 eV (0.61 on average) were 25% off, and 100% had the right sign. So rev-vdW-DF2 missed our pass mark (0.2 eV and 25%, with differences under 50% off and 85% right in sign). Trends between faces are barely tested. No measured case had a halogen, a precursor or a large ligand, or was on Mo or a compound."], "this_network": {"fragments": 62, "steps": {"with a saddle": 72, "with no saddle on their lowest proposed path": 1, "with an estimated top": 5, "dropped, since a fragment of theirs falls apart by itself": 3}, "layers": 10}, "how_steps_are_given": "Each functional's list is the reaction energy and the barrier (electronic, in eV), and log10 of the rate constant per second at 200, 300 and 400 °C. All are for the bare face, and count from reactants that lie apart, so crowding changes them. A rate is the constant times each reactant's coverage, and a landing's is for one site at its dose's pressure. The bonds and the prefactor are rev-vdW-DF2's, and the prefactor goes with the electronic barrier at 300 °C. The lists of fastest steps rank only scissions, chosen transfers and desorption, and not additions or most other reverse steps, which may be faster.", "cycle": {"simulation": "rev-vdW-DF2's at 350 °C", "outcome": "self-limited growth", "its last cycle's balance for each Rh atom, to two figures, without traces but with side reactions, which an endless supply of gas can make huge": "Rh(C2H4)2Cp(g) + 3 CH3CH2I(g) + 8.7 H2(g) → Rh(s) + 3.9 C2H4(g) + 0.84 I2(g) + 7 CH4(g) + 1.2 HI(g)", "doubt": "For its gases to leave at 350 °C, the model's crowding has to weaken their binding: I2's by at least 2.4 eV. On a real face they may stay, or react in another way.", "route": "One closed route along that cycle's net flows, for one unit of Rh. Others run beside it, so its net reaction needn't be the balance. On balance this route takes up no CH3CH2I.", "net": {"reaction": "Rh(C2H4)2Cp(g) + 15/2 H2(g) → Rh(s) + 2 C2H4(g) + 5 CH4(g)", "electronic energy, and free energy at 200, 300 and 400 °C with each gas at 1 bar, in eV": {"rev-vdW-DF2": [-5.69, -4.26, -4.19, -4.08], "r²SCAN+rVV10": [-6.28, -4.86, -4.78, -4.68], "optB88-vdW": [-5.73, -4.31, -4.23, -4.12], "RPBE": [-6.5, -5.08, -5.0, -4.9]}, "agreement": "The functionals agree on the sign at 300 °C, where they differ by up to 0.81 eV, or 18% of its mean size.", "by_other_methods": {"about": "Enthalpy at 298 K, partly from measurement. The gases and the solid's free atoms are in each method, in Gaussians, with rev-vdW-DF2's vibrations. The atoms condense by their elements' measured enthalpies of sublimation (CRC Handbook, 2000), and a compound forms from its elements in rev-vdW-DF2. It has no spin–orbit coupling, whose lowering of a heavy atom would put deposition further downhill. No rate or simulation uses it. Against the tabulated enthalpies of 12 reductions of gaseous halides and oxides by H₂, the mean absolute error was 0.46 eV (20% of the mean size) in ωB97M-V, 0.55 (23%) in ωB97M(2) and 0.35 (15%) in CCSD(T). So ωB97M-V missed our pass mark (0.5 eV and 15%). On the 26 reactions by which the slabs' methods were checked, the mean absolute error was 0.72 eV (21% of the mean size) in ωB97M-V, 0.85 (25%) in ωB97M(2) and 0.32 (9.4%) in CCSD(T). On the 3 that burn ligands, the mean absolute error was 1.68 eV (2.7% of the mean size) in ωB97M-V, 1.68 (2.7%) in ωB97M(2) and 0.32 (2.1%) in CCSD(T) (on the 1 that gave a value). No scored case had Rh or Ir.", "enthalpy_at_25_°C_eV": {"CCSD(T)": -5.13, "ωB97M-V": -5.77, "ωB97M(2)": -5.05}}}, "doses": [{"dose": "Rh(C2H4)2Cp", "sum": "Rh(C2H4)2Cp(g) → Rh(s) + CCHCHCHC* + 2 C2H4(g) + H2(g)", "steps": [{"step": "Rh(C2H4)2Cp(g) → Rh(C2H4)2(Cp)*", "rev-vdW-DF2": [-1.41, 0.0, 3.7, 3.7, 3.7], "r²SCAN+rVV10": [-1.77, 0.0, 3.7, 3.7, 3.7], "optB88-vdW": [-1.38, 0.0, 3.7, 3.7, 3.7], "RPBE": [0.27, 0.27, -3.8, -3.2, -2.7]}, {"step": "Rh(C2H4)2(Cp)* → Rh(C2H4)2* + (Cp)*", "note": "Its top isn't a converged saddle, but is held where a learned potential's was.", "rev-vdW-DF2": [-1.89, 0.54, 8.0, 8.9, 9.6], "r²SCAN+rVV10": [-2.1, 0.61, 7.2, 8.3, 9.0], "optB88-vdW": [-1.87, 0.51, 8.3, 9.2, 9.8], "RPBE": [-1.26, 0.46, 8.8, 9.6, 10.2], "log10_prefactor": 13.7}, {"step": "Rh(C2H4)2* → Rh(C2H4)* + C2H4*", "rev-vdW-DF2": [-0.11, 0.09, 11.3, 11.4, 11.5], "r²SCAN+rVV10": [-0.08, 0.11, 11.2, 11.4, 11.5], "optB88-vdW": [-0.11, 0.11, 11.2, 11.3, 11.4], "RPBE": [-0.23, 0.16, 10.7, 10.9, 11.1], "bonds_at_the_saddle": "Rh–C 2.60 Å", "log10_prefactor": 12.3}, {"step": "(Cp)* → CHCHCHCHCH*", "rev-vdW-DF2": [0.36, 1.14, 1.6, 3.6, 5.0], "r²SCAN+rVV10": [0.31, 1.17, 1.3, 3.3, 4.8], "optB88-vdW": [0.44, 1.2, 0.9, 3.0, 4.5], "RPBE": [0.47, 1.23, 0.6, 2.8, 4.3], "bonds_at_the_saddle": "C–C 1.99 Å", "log10_prefactor": 13.6}, {"step": "CHCHCHCHCH* → CHCHCHCHC* + H*", "rev-vdW-DF2": [-0.25, 0.33, 10.6, 11.1, 11.4], "r²SCAN+rVV10": [-0.31, 0.31, 10.8, 11.2, 11.5], "optB88-vdW": [-0.2, 0.38, 10.0, 10.6, 11.0], "RPBE": [-0.22, 0.37, 10.2, 10.7, 11.1], "bonds_at_the_saddle": "C–H 1.57 Å", "log10_prefactor": 13.9}, {"step": "CHCHCHCHC* → CCHCHCHC* + H*", "rev-vdW-DF2": [-0.23, 0.39, 10.6, 11.1, 11.6], "r²SCAN+rVV10": [-0.3, 0.35, 11.0, 11.5, 11.9], "optB88-vdW": [-0.21, 0.42, 10.2, 10.8, 11.3], "RPBE": [-0.27, 0.37, 10.8, 11.3, 11.7], "bonds_at_the_saddle": "C–H 1.50 Å", "log10_prefactor": 14.5}, {"step": "Rh(C2H4)* → Rh* + C2H4*", "rev-vdW-DF2": [0.35, 0.52, 6.8, 7.7, 8.4], "r²SCAN+rVV10": [0.32, 0.46, 7.4, 8.2, 8.8], "optB88-vdW": [0.35, 0.52, 6.7, 7.7, 8.3], "RPBE": [0.61, 0.83, 3.4, 4.9, 6.0], "bonds_at_the_saddle": "Rh–C 2.78 Å", "log10_prefactor": 12.3}, {"step": "C2H4* → C2H4(g)", "times": "2", "rev-vdW-DF2": [1.26, 1.26, 3.3, 5.4, 6.9], "r²SCAN+rVV10": [1.49, 1.49, 0.7, 3.3, 5.1], "optB88-vdW": [1.23, 1.23, 3.6, 5.7, 7.2], "RPBE": [0.51, 0.51, 11.2, 12.0, 12.5], "log10_prefactor": 16.5}, {"step": "2 H* → H2*, with no saddle by assumption", "note": "Many starts of H2* fell apart as they relaxed on the learned potential PET-MAD, so the simulation lets it split and rejoin with no saddle, beside any path that has one. DFT didn't test that.", "reaction_energy_eV": {"rev-vdW-DF2": 0.57, "r²SCAN+rVV10": 0.62, "optB88-vdW": 0.53, "RPBE": 0.53}}, {"step": "H2* → H2(g)", "rev-vdW-DF2": [0.47, 0.47, 9.4, 10.2, 10.7], "r²SCAN+rVV10": [0.65, 0.65, 7.4, 8.6, 9.3], "optB88-vdW": [0.39, 0.39, 10.3, 10.9, 11.3], "RPBE": [0.22, 0.22, 12.0, 12.3, 12.6], "log10_prefactor": 14.3}, {"step": "Rh* → Rh(s)", "reaction_energy_eV": {"rev-vdW-DF2": -1.55, "r²SCAN+rVV10": -1.62, "optB88-vdW": -1.47, "RPBE": -1.36}}]}, {"dose": "H2", "sum": "CCHCHCHC* + 17/2 H2(g) → 5 CH4(g)", "steps": [{"step": "H2(g) → H2*", "times": "17/2", "rev-vdW-DF2": [-0.47, 0.0, 5.8, 5.7, 5.7], "r²SCAN+rVV10": [-0.65, 0.0, 5.8, 5.7, 5.7], "optB88-vdW": [-0.39, 0.0, 5.8, 5.7, 5.7], "RPBE": [-0.22, 0.0, 5.8, 5.7, 5.7]}, {"step": "H2* → 2 H*", "times": "17/2", "rev-vdW-DF2": [-0.57, 0.02, 13.0, 13.1, 13.1], "r²SCAN+rVV10": [-0.62, 0.01, 13.0, 13.1, 13.1], "optB88-vdW": [-0.53, 0.04, 13.0, 13.1, 13.1], "RPBE": [-0.53, 0.03, 13.0, 13.1, 13.1], "bonds_at_the_saddle": "H–H 1.17 Å", "log10_prefactor": 13.3}, {"step": "CCHCHCHC* + H* → CHCHCHCHC*", "rev-vdW-DF2": [0.23, 0.62, 6.4, 7.6, 8.4], "r²SCAN+rVV10": [0.3, 0.65, 6.1, 7.3, 8.2], "optB88-vdW": [0.21, 0.63, 6.3, 7.5, 8.3], "RPBE": [0.27, 0.64, 6.2, 7.4, 8.3], "bonds_at_the_saddle": "C–H 1.50 Å", "log10_prefactor": 13.0}, {"step": "CHCHCHCHC* → CHCHCHC* + CH*", "rev-vdW-DF2": [0.06, 1.15, 1.6, 3.7, 5.1], "r²SCAN+rVV10": [-0.03, 1.19, 1.2, 3.3, 4.8], "optB88-vdW": [0.15, 1.14, 1.7, 3.7, 5.2], "RPBE": [0.12, 1.09, 2.3, 4.2, 5.6], "bonds_at_the_saddle": "C–C 1.96 Å", "log10_prefactor": 13.8}, {"step": "CHCHCHC* → CHCHC* + CH*", "rev-vdW-DF2": [0.0, 0.92, 3.6, 5.3, 6.4], "r²SCAN+rVV10": [-0.09, 0.96, 3.2, 4.9, 6.1], "optB88-vdW": [0.0, 0.94, 3.4, 5.1, 6.3], "RPBE": [-0.01, 0.94, 3.5, 5.1, 6.3], "bonds_at_the_saddle": "C–C 1.94 Å", "log10_prefactor": 13.4}, {"step": "CHCHC* → CHC* + CH*", "rev-vdW-DF2": [-0.07, 1.14, 2.0, 4.1, 5.5], "r²SCAN+rVV10": [-0.16, 1.19, 1.5, 3.6, 5.1], "optB88-vdW": [0.0, 1.17, 1.7, 3.8, 5.2], "RPBE": [-0.01, 1.18, 1.6, 3.7, 5.2], "bonds_at_the_saddle": "C–C 2.00 Å", "log10_prefactor": 14.1}, {"step": "CHC* + H* → C2H2*", "rev-vdW-DF2": [-0.27, 0.7, 6.0, 7.3, 8.3], "r²SCAN+rVV10": [-0.17, 0.75, 5.4, 6.8, 7.8], "optB88-vdW": [-0.4, 0.7, 6.0, 7.3, 8.3], "RPBE": [-0.39, 0.7, 6.0, 7.3, 8.2], "bonds_at_the_saddle": "C–H 1.61 Å", "log10_prefactor": 13.5}, {"step": "C2H2* → 2 CH*", "rev-vdW-DF2": [-0.46, 0.68, 6.0, 7.1, 8.0], "r²SCAN+rVV10": [-0.57, 0.65, 6.3, 7.4, 8.2], "optB88-vdW": [-0.4, 0.73, 5.4, 6.7, 7.6], "RPBE": [-0.4, 0.72, 5.5, 6.8, 7.7], "bonds_at_the_saddle": "C–C 2.31 Å", "log10_prefactor": 13.1}, {"step": "CH* + H* → CH2*", "times": "5", "rev-vdW-DF2": [0.59, 0.64, 6.3, 7.5, 8.4], "r²SCAN+rVV10": [0.65, 0.69, 5.7, 7.1, 8.0], "optB88-vdW": [0.56, 0.64, 6.3, 7.6, 8.4], "RPBE": [0.55, 0.62, 6.6, 7.8, 8.6], "bonds_at_the_saddle": "C–H 1.44 Å", "log10_prefactor": 13.2}, {"step": "CH2* + H* → CH3*", "times": "5", "rev-vdW-DF2": [0.18, 0.59, 6.7, 7.9, 8.7], "r²SCAN+rVV10": [0.23, 0.64, 6.1, 7.4, 8.3], "optB88-vdW": [0.12, 0.58, 6.8, 7.9, 8.8], "RPBE": [0.14, 0.58, 6.8, 7.9, 8.8], "bonds_at_the_saddle": "C–H 1.58 Å", "log10_prefactor": 13.1}, {"step": "CH3* + H* → CH4*", "times": "5", "rev-vdW-DF2": [0.05, 0.67, 6.7, 8.0, 9.0], "r²SCAN+rVV10": [0.22, 0.79, 5.3, 6.9, 8.1], "optB88-vdW": [-0.15, 0.57, 7.7, 8.9, 9.8], "RPBE": [-0.47, 0.44, 9.0, 10.0, 10.7], "bonds_at_the_saddle": "C–H 1.55 Å", "log10_prefactor": 13.9}, {"step": "CH4* → CH4(g)", "times": "5", "rev-vdW-DF2": [0.14, 0.14, 11.2, 11.3, 11.3], "r²SCAN+rVV10": [0.21, 0.21, 10.6, 10.8, 10.9], "optB88-vdW": [0.19, 0.19, 10.8, 10.9, 11.0], "RPBE": [-0.11, 0.0, 13.0, 13.1, 13.1], "log10_prefactor": 12.6}]}]}, "competing_reactions": {"fastest_steps_of_each_reactant_and_ligand": {"Rh(C2H4)2(Cp)*": [{"step": "Rh(C2H4)2(Cp)* → Rh(C2H4)2* + (Cp)*", "values": "as above"}, {"step": "Rh(C2H4)2(Cp)* → Rh(cyclo[CCHCHCHCH])(C2H4)2* + H*", "rev-vdW-DF2": [-1.73, 0.59, 7.9, 8.8, 9.4], "r²SCAN+rVV10": [-1.95, 0.61, 7.6, 8.6, 9.3], "optB88-vdW": [-1.64, 0.6, 7.7, 8.7, 9.3], "RPBE": [-0.91, 0.58, 8.0, 8.9, 9.5], "bonds_at_the_saddle": "C–H 1.56 Å", "log10_prefactor": 13.9}, {"step": "Rh(C2H4)2(Cp)* + H* → Rh(C2H4)2* + CpH*", "note": "Its top isn't a converged saddle, but is held where a learned potential's was.", "rev-vdW-DF2": [-1.26, 0.9, 3.9, 5.5, 6.7], "r²SCAN+rVV10": [-1.38, 1.0, 2.8, 4.6, 5.9], "optB88-vdW": [-1.32, 0.87, 4.2, 5.8, 6.9], "RPBE": [-0.73, 0.64, 6.6, 7.8, 8.6], "log10_prefactor": 13.5}, {"step": "Rh(C2H4)2(Cp)* → Rh(C2H4)2Cp(g)", "rev-vdW-DF2": [1.41, 1.41, 2.7, 5.2, 6.9], "r²SCAN+rVV10": [1.77, 1.77, -1.2, 2.0, 4.2], "optB88-vdW": [1.38, 1.38, 3.0, 5.5, 7.2], "RPBE": [-0.27, 0.0, 13.0, 13.1, 13.1], "log10_prefactor": 17.6}], "CH3CH2I*": [{"step": "CH3CH2I* → C2H4* + H* + I*", "note": "In DFT further bonds parted beyond its top. No minimum was found for CH2CH2I*, whose pieces stand for it.", "rev-vdW-DF2": [-1.58, 0.19, 11.8, 12.0, 12.2], "r²SCAN+rVV10": [-1.86, 0.21, 11.7, 11.9, 12.0], "optB88-vdW": [-1.49, 0.2, 11.7, 11.9, 12.1], "RPBE": [-1.22, 0.26, 11.1, 11.4, 11.6], "bonds_at_the_saddle": "C–H 1.20 Å", "log10_prefactor": 13.7}, {"step": "CH3CH2I* → C2H5* + I*", "rev-vdW-DF2": [-1.21, 0.39, 9.6, 10.2, 10.7], "r²SCAN+rVV10": [-1.4, 0.39, 9.6, 10.2, 10.7], "optB88-vdW": [-1.21, 0.4, 9.5, 10.1, 10.6], "RPBE": [-1.01, 0.54, 8.0, 8.9, 9.5], "bonds_at_the_saddle": "C–I 2.73 Å", "log10_prefactor": 13.6}, {"step": "CH3CH2I* → CH3CH2I(g)", "rev-vdW-DF2": [1.34, 1.34, 2.5, 4.8, 6.5], "r²SCAN+rVV10": [1.57, 1.57, 0.1, 2.8, 4.7], "optB88-vdW": [1.32, 1.32, 2.7, 5.0, 6.6], "RPBE": [0.32, 0.32, 13.0, 13.1, 13.1], "log10_prefactor": 16.6}], "H2*": [{"step": "H2* → 2 H*", "values": "as above"}, {"step": "H2* → H2(g)", "values": "as above"}], "C2H4*": [{"step": "C2H4* → CH2CH* + H*", "rev-vdW-DF2": [-0.07, 0.45, 9.0, 9.5, 9.9], "r²SCAN+rVV10": [-0.17, 0.44, 9.0, 9.6, 10.0], "optB88-vdW": [0.08, 0.56, 7.8, 8.6, 9.1], "RPBE": [0.13, 0.62, 7.2, 8.1, 8.7], "bonds_at_the_saddle": "C–H 1.61 Å", "log10_prefactor": 13.5}, {"step": "C2H4* → C2H4(g)", "values": "as above"}, {"step": "C2H4* → 2 CH2*", "rev-vdW-DF2": [0.23, 1.23, 0.4, 2.6, 4.1], "r²SCAN+rVV10": [0.11, 1.25, 0.2, 2.4, 3.9], "optB88-vdW": [0.42, 1.32, -0.6, 1.7, 3.4], "RPBE": [0.47, 1.39, -1.3, 1.1, 2.8], "bonds_at_the_saddle": "C–C 1.97 Å", "log10_prefactor": 13.4}], "(Cp)*": [{"step": "(Cp)* → cyclo[CCHCHCHCH]* + H*", "rev-vdW-DF2": [0.69, 1.13, 2.8, 4.7, 6.0], "r²SCAN+rVV10": [0.66, 1.16, 2.6, 4.5, 5.9], "optB88-vdW": [0.74, 1.19, 2.3, 4.2, 5.6], "RPBE": [0.74, 1.19, 2.3, 4.2, 5.6], "bonds_at_the_saddle": "C–H 1.71 Å", "log10_prefactor": 14.7}, {"step": "(Cp)* → CHCHCHCHCH*", "values": "as above"}]}, "the_precursor_alone": {"about": "One dose and purge of the precursor on the clean face at 400 °C, in rev-vdW-DF2's simulation.", "gases_given_off_less_taken_up_per_nm2": {"H2(g)": 6.1, "C2H4(g)": 2.4, "Rh(C2H4)2Cp(g)": -2.3}, "left_on_each_nm2": {"CCHCHC*": 3.1, "CCHCHCHC*": 0.63, "C*": 0.25}, "one_of_its_routes": "Rh(C2H4)2Cp(g) → Rh(s) + CCHCHCHC* + 2 C2H4(g) + H2(g)", "steps": [{"step": "Rh(C2H4)2Cp(g) → Rh(C2H4)2(Cp)*", "values": "as above"}, {"step": "Rh(C2H4)2(Cp)* → Rh(cyclo[CCHCHCHCH])(C2H4)2* + H*", "values": "as above"}, {"step": "Rh(cyclo[CCHCHCHCH])(C2H4)2* → Rh(C2H4)2* + cyclo[CCHCHCHCH]*", "rev-vdW-DF2": [0.53, 0.53, 7.2, 8.2, 8.9], "r²SCAN+rVV10": [0.51, 0.61, 6.2, 7.4, 8.2], "optB88-vdW": [0.51, 0.51, 7.9, 8.8, 9.4], "RPBE": [0.4, 0.4, 8.7, 9.5, 10.0], "bonds_at_the_saddle": "Rh–C 2.85 Å", "log10_prefactor": 12.9}, {"step": "Rh(C2H4)2* → Rh(C2H4)* + C2H4*", "values": "as above"}, {"step": "cyclo[CCHCHCHCH]* → CHCHCHCHC*", "rev-vdW-DF2": [-0.57, 0.85, 4.3, 5.8, 6.9], "r²SCAN+rVV10": [-0.67, 0.87, 4.1, 5.6, 6.7], "optB88-vdW": [-0.51, 0.9, 3.8, 5.4, 6.5], "RPBE": [-0.5, 0.89, 3.9, 5.4, 6.6], "bonds_at_the_saddle": "C–C 1.98 Å", "log10_prefactor": 13.3}, {"step": "CHCHCHCHC* → CCHCHCHC* + H*", "values": "as above"}, {"step": "Rh(C2H4)* → Rh* + C2H4*", "values": "as above"}, {"step": "C2H4* → C2H4(g)", "times": "2", "values": "as above"}, {"step": "2 H* → H2*, with no saddle by assumption", "values": "as above"}, {"step": "H2* → H2(g)", "values": "as above"}, {"step": "Rh* → Rh(s)", "values": "as above"}]}, "by_thermodynamics": {"about": "Each reactant's most favourable overall reaction by itself or with the film, whatever its rate, among the calculated solids and this network's gases, by rev-vdW-DF2's free energy at 300 °C.", "Rh(C2H4)2Cp": {"reaction": "Rh(C2H4)2Cp(g) → Rh(s) + 23/4 C(s) + 13/4 CH4(g)", "electronic energy, and free energy at 200, 300 and 400 °C with each gas at 1 bar, in eV": {"rev-vdW-DF2": [-4.73, -6.01, -6.25, -6.48], "r²SCAN+rVV10": [-4.85, -6.12, -6.36, -6.59], "optB88-vdW": [-4.82, -6.1, -6.34, -6.57], "RPBE": [-3.99, -5.27, -5.51, -5.74]}, "agreement": "The functionals agree on the sign at 300 °C, where they differ by up to 0.85 eV, or 14% of its mean size."}, "CH3CH2I": {"reaction": "1/3 Rh(s) + CH3CH2I(g) → 1/3 RhI3(s) + 3/4 C(s) + 5/4 CH4(g)", "electronic energy, and free energy at 200, 300 and 400 °C with each gas at 1 bar, in eV": {"rev-vdW-DF2": [-1.23, -1.23, -1.22, -1.21], "r²SCAN+rVV10": [-1.34, -1.34, -1.33, -1.33], "optB88-vdW": [-1.33, -1.33, -1.32, -1.32], "RPBE": [-0.8, -0.8, -0.79, -0.78]}, "agreement": "The functionals agree on the sign at 300 °C, where they differ by up to 0.54 eV, or 46% of its mean size."}, "H2": "none"}, "decomposition_in_the_gas": {"method": "Single points in Gaussian bases in our DFT code, on PBE0-D3(BJ) structures, for the single steps that a search with the learned potential OrbMol-v2 found likeliest. Saddles have transition-state theory's rates, and bonds that break without one a ceiling, from rejoining at every collision. The rates are for 10 Pa of the vapour in 100 Pa of N2, and are forward ones alone, so less is lost where the products rejoin. Surfaces, chains and routes of several steps aren't counted, and can be far faster. Against 5 measured rates of silanes' and aluminium alkyls' eliminations at high pressure, the rates were off by a mean factor of 18.1 in ωB97M-V, 19.8 in PBE0-D3(BJ) and 86.0 in r²SCAN-D4. As free-energy barriers, in ωB97M-V, 8 differences between them of over 0.2 eV (0.68 on average) were 29% off, and 100% had the right sign. So ωB97M-V missed our pass mark (tenfold, with differences under 50% off and 85% right in sign). No transition metal's rate was checked, nor the slowing at low pressure. These rates aren't in the simulation.", "Rh(C2H4)2Cp": {"fastest_at_400_°C": "Rh(C2H4)2Cp → Rh(C2H4)Cp + C2H4", "log10 of a ceiling on the calculated channels' forward rate per second at 200, 300 and 400 °C": {"ωB97M-V": [0.8, 3.8, 5.6], "PBE0-D3(BJ)": [-0.7, 2.6, 4.8], "r²SCAN-D4": [-1.7, 1.7, 4.1], "ωB97M(2)": [-1.8, 1.7, 4.1], "CCSD(T)": [-0.9, 2.4, 4.7]}}, "CH3CH2I": {"fastest_at_400_°C": "CH3CH2I → C2H5 + I", "log10 of a ceiling on the calculated channels' forward rate per second at 200, 300 and 400 °C": {"ωB97M-V": [-9.1, -5.1, -2.4], "PBE0-D3(BJ)": [-9.4, -5.3, -2.5], "r²SCAN-D4": [-8.0, -4.2, -1.5], "ωB97M(2)": [-10.2, -6.0, -3.1], "CCSD(T)": [-10.0, -5.8, -3.0]}}, "H2": {"fastest_at_400_°C": "H2 → 2 H", "log10 of a ceiling on the calculated channels' forward rate per second at 200, 300 and 400 °C": {"ωB97M-V": [-39.8, -31.6, -25.8], "PBE0-D3(BJ)": [-38.0, -30.1, -24.5], "r²SCAN-D4": [-39.4, -31.3, -25.6], "ωB97M(2)": [-39.8, -31.6, -25.8], "CCSD(T)": [-40.2, -31.9, -26.1]}}}}, "simulated_growth": {"about": "Simulated every 25 °C. Growth is the metal's atoms a nm² in the last cycle, and counts from 0.15. It's unlimited, as in chemical vapour deposition, if it's over 30 or if a dose of the precursor by itself still deposits over a quarter as much after 200 to 1,900 s of it, on the shared steps, which lack any traps or routes that this cycle's add. That deposit may then still be changing, by tenfold or more. What one reactant deposits otherwise is named at about that share, and etching is a net loss of the metal. Such rates assume an endless supply of gas. Self-limited growth needn't be saturated, since the cycle may clear the residues that stop a reactant by itself. A window is where growth is self-limited, the metal's share of the deposit is within 9 at.% of the film's, the precursor doesn't go on depositing with its residues, and no foreign solid is named. One is named only if it's favoured at the end of every dose (in unlimited growth, of the precursor's), among the elements and the incomplete set of compounds, nearly all binary, that were calculated. The face also has to hold over one atom a nm² of each of its foreign elements, even if only in whole ligands, so a solid may be favoured within a window too. Of several, the one that gains most for each of its atoms is named, though another may be more stable. Where the cycles swing, and no solid passes that test in all of them, one that passes it in over half of them is named. All four functionals put every checked deposition from a halide, a carbonyl or RuO4 too far uphill, by about half of its enthalpy's mean size, so a lack of growth, or etching, may be false even where they agree.", "doubt": "The precursor's carbon has no sink in the model's main runs, so any that stays shuts the face, and limits the growth by assumption. A lack of deposition by the precursor alone, or a window's upper end, is therefore no sign that it's stable. In the other limit, if its carbon can also become graphite with no barrier, which may be too easy, the precursor alone first goes on depositing at 350 °C in rev-vdW-DF2. Only bare C atoms and chains become graphite, so any other fragments can jam the face, and delay that by over 100 K. At 200 °C in r²SCAN+rVV10 the cycles don't settle, but swing, and their mean is given. Such swings need the model's uniform layer, and may not be real.", "rev-vdW-DF2": {"outcomes": {"50 °C": "no growth of Rh", "75 to 200 °C": "no growth of Rh, with solid C favoured", "225 to 275 °C": "self-limited growth, with solid C favoured", "300 to 650 °C": "self-limited growth"}, "°C": [100, 150, 200, 250, 300, 350, 400], "Rh in a cycle": [0.025, 0.032, 0.11, 1.0, 2.1, 2.2, 2.3], "Rh from the precursor alone, with no sink for its carbon": [0.012, 0, 0, 0, 0, 0.0053, 0], "Rh from the precursor alone, if its residues can form solids, and its carbon graphite, with no barrier": [0.028, 0, 0, 0, 0, 0.2, 3.4], "still_changing_in_the_last_cycle": "150 °C", "C left in broken ligands by its first dose": [7.7, 14, 15, 16, 16, 16, 16], "at_200_°C_where_the_cycles_give_no_growth": {"left_on_each_nm2": {"I*": 5.6, "CCHCHC*": 3.3, "CCHCHCHC*": 0.64}, "most_limiting_step": "CHCHCHCHC* → CHCHCHC* + CH*, in the dose and purge of H2. Its barrier on the bare face is 1.15 eV. Made ten times faster both ways, it raises the growth a few cycles later from 0.11 to 0.29, the most of 30 tried that pile up no residue. Over the last 20 of 200 more cycles the mean growth is 0.29 with that haste, and 0.11 without."}}, "r²SCAN+rVV10": {"outcomes": {"50 to 175 °C": "no growth of Rh", "200 to 650 °C": "self-limited growth"}, "°C": [100, 150, 200, 250, 300, 350, 400], "Rh in a cycle": [0.0083, 0.0079, 0.2, 1.6, 2.0, 2.1, 2.1], "Rh from the precursor alone, with no sink for its carbon": [0, 0.01, 0, 0, 0, 0, 0], "Rh from the precursor alone, if its residues can form solids, and its carbon graphite, with no barrier": [0, 0.0099, 0.0068, 0, 0, 0.01, 3.1], "where_the_layer_swings_from_cycle_to_cycle_so_that_the_last_ones'_mean_is_given": "200 °C", "C left in broken ligands by its first dose": [8.4, 13, 15, 16, 16, 16, 16], "at_175_°C_where_the_cycles_give_no_growth": {"left_on_each_nm2": {"I*": 6.9, "CHCHC*": 4.6, "CCHCHCHC*": 0.39, "H*": 0.22}, "most_limiting_step": "CHCHCHCHC* → CHCHCHC* + CH*, in the dose and purge of H2. Its barrier on the bare face is 1.19 eV. Made ten times faster both ways, it raises the growth a few cycles later from 0.016 to 0.54, the most of 20 tried that pile up no residue. Over the last 20 of 200 more cycles the mean growth is 0.54 with that haste, and 0.019 without."}}, "optB88-vdW": {"outcomes": {"50 °C": "no growth of Rh, with solid RhI3 favoured", "75 to 175 °C": "no growth of Rh, with solid C favoured", "200 to 275 °C": "self-limited growth, with solid C favoured", "300 to 650 °C": "self-limited growth"}, "°C": [100, 150, 200, 250, 300, 350, 400], "Rh in a cycle": [0.068, 0.074, 0.18, 1.0, 2.1, 2.3, 2.4], "Rh from the precursor alone, with no sink for its carbon": [0, 0, 0, 0, 0, 0.0054, 0], "Rh from the precursor alone, if its residues can form solids, and its carbon graphite, with no barrier": [0.0055, 0, 0, 0, 0, 0.11, 3.2], "C left in broken ligands by its first dose": [5.1, 13, 15, 16, 16, 16, 16], "at_175_°C_where_the_cycles_give_no_growth": {"left_on_each_nm2": {"I*": 6.8, "CCHCHC*": 2.2, "CCHCHCHC*": 1.2, "CHCHC*": 0.37}, "most_limiting_step": "None was found within a few cycles, but making CHCHCHC* → CHCHC* + CH* ten times faster both ways helps later. Over the last 20 of 200 more cycles the mean growth is 0.14 with that haste, and 0.084 without. No other step was followed so long."}}, "RPBE": {"outcomes": {"50 to 650 °C": "no growth of Rh"}, "°C": [100, 150, 200, 250, 300, 350, 400], "Rh in a cycle": [0, 0, 0, 0, 0, 0, 0], "Rh from the precursor alone, with no sink for its carbon": [0, 0, 0, 0, 0, 0, 0], "Rh from the precursor alone, if its residues can form solids, and its carbon graphite, with no barrier": [0, 0, 0, 0, 0, 0, 0], "C left in broken ligands by its first dose": [0, 0, 0, 0, 0, 0, 0], "at_400_°C_where_the_cycles_give_no_growth": {"left_on_each_nm2": {"I*": 1.8, "C*": 0.83}, "most_limiting_step": "Rh(C2H4)2(Cp)* → Rh(C2H4)2* + (Cp)*, in the dose and purge of Rh(C2H4)2Cp. Its barrier on the bare face is 0.46 eV. Made ten times faster both ways, it raises the growth a few cycles later from 6.3e-05 to 0.00052, the most of 34 tried that pile up no residue. Over the last 20 of 200 more cycles the mean growth is 0.00052 with that haste, and 6.3e-05 without."}}, "rev-vdW-DF2, if every adsorbate crowds every other": {"50 to 250 °C": "no growth of Rh, with solid C favoured", "275 to 300 °C": "self-limited growth, with solid C favoured", "325 to 650 °C": "self-limited growth"}, "rev-vdW-DF2, if a metal atom can join or leave the film with one halogen, as at a kink": {"50 °C": "no growth of Rh", "75 to 200 °C": "no growth of Rh, with solid C favoured", "225 to 275 °C": "self-limited growth, with solid C favoured", "300 to 650 °C": "self-limited growth"}}, "one_simulated_cycle": {"about": "Cycle 3 of rev-vdW-DF2's simulation at 350 °C, on each nm². Only the largest amounts are given.", "doses": [{"dose": "Rh(C2H4)2Cp", "gases_given_off_less_taken_up": {"H2(g)": 5.8, "Rh(C2H4)2Cp(g)": -2.2, "C2H4(g)": 1.9}, "left_after_its_purge": {"I*": 4.3, "CCHCHCHC*": 2.0, "CCHCHC*": 1.4}}, {"dose": "CH3CH2I", "gases_given_off_less_taken_up": {"CH3CH2I(g)": -6.4, "C2H4(g)": 6.3, "H2(g)": 3.3, "I2(g)": 1.8, "HI(g)": 0.25, "I(g)": 0.032}, "left_after_its_purge": {"I*": 6.5, "CCHCHCHC*": 1.8, "CCHCHC*": 1.8, "RhI3*": 0.076}}, {"dose": "H2", "gases_given_off_less_taken_up": {"H2(g)": -28, "CH4(g)": 15, "HI(g)": 2.4, "C2H4(g)": 0.31, "CpH(g)": 0.018}, "left_after_its_purge": {"I*": 4.3}}]}, "simulated_window_up_to_400_°C": {"rev-vdW-DF2": "300 to 400 °C", "r²SCAN+rVV10": "200 to 400 °C", "optB88-vdW": "300 to 400 °C", "RPBE": "none", "agreement": "The functionals disagree on whether there is one.", "rev-vdW-DF2, if every adsorbate crowds every other": "325 to 400 °C", "rev-vdW-DF2, if a metal atom can join or leave the film with one halogen, as at a kink": "300 to 400 °C", "what the precursor's own deposition leaves of each window if its carbon can also become graphite with no barrier": {"rev-vdW-DF2": "300 to 350 °C", "r²SCAN+rVV10": "200 to 375 °C", "optB88-vdW": "300 to 350 °C"}, "caveat": "Within rev-vdW-DF2's window, a long dose of the precursor by itself favours solid C. It might go on decomposing on that solid, which the model can't show, so a real window may end far lower.", "solids_within_a_cycle": "At 350 °C rev-vdW-DF2 favours solid C after Rh(C2H4)2Cp, by 0.92 eV an atom; and C after CH3CH2I, by 0.84 eV an atom. The model keeps such atoms on top, for another dose to remove, so a real film may be less pure, or that solid.", "self-limited growth, without the window's other conditions": {"rev-vdW-DF2": "225 to 400 °C", "r²SCAN+rVV10": "200 to 400 °C", "optB88-vdW": "200 to 400 °C", "RPBE": "none"}}}